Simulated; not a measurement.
{"formula": "Fe2Ni2Ga", "space_group": "R-3m", "property": "orbital make-up of the electronic states", "method": {"name": "r²SCAN, with Löwdin's projections of the states", "program": "our DFT code", "known_error": "In our tests on 61 crystals, our DFT code and VASP agreed within 0.05 eV on a centre and 1 point on a share nine times in ten, but another choice of orbitals often changes a share by 10 to 60% of itself, and typically moves a centre by 0.1 eV, or by 0.3 for an early metal's d and 0.7 for a metal's p."}, "notes": ["Our DFT code projects the states on free atoms' orbitals, made orthogonal by Löwdin's method, and our own script averages over energy, so counts and shares are approximate.", "A shell's centre is the mean energy of the middle 80% of its filled states, over all its element's atoms, and its marks are the means around their 10% and 90% points. Its count includes its share of the bonds, so a formally empty shell has one too.", "Energies are from the Fermi level, and states are counted down to −12 eV, or −17 for Ga 4s and Ga 4p. A shell may have gaps between its marks, so its centre is a mean and needn't be a level. Weight in a distant band can pull a mark far out, and the centre too.", "Densities of states are of both spins, and are converged to about 5%, except beside narrow peaks and in dips. Those at the Fermi level are averaged over about 0.1 eV, so beside a steep edge they take in its tail.", "The rest of the states lies in shells that aren't named, such as most elements' outer s, or in no orbital, as between the atoms. Most metals' empty p shells aren't projected on, so their neighbours' counts and shares take in part of that weight.", "The remaining notes are on the crystal's structure and ground state.", "r²SCAN puts the magnetic metals Cr, Fe and Co too low in energy beside many of their compounds, so one that has been made can seem unstable, most of all where that element is among its competing phases.", "r²SCAN can give a metal moments that are too large, or that the real one lacks, and can choose the wrong order."], "caution": "The crystal's structure or ground state is in some doubt; see the notes after the results.", "structure": {"cell": {"a": 3.999, "c": 12.624}, "sites": [["Fe", "6c", 0, 0, 0.2019], ["Ni", "6c", 0, 0, 0.3993], ["Ga", "3a", 0, 0, 0]], "relaxed_in": "r²SCAN", "starting_structure": "a calculated one from the Alexandria database"}, "values": {"filled_shells": {"Fe 3d": {"electrons_per_atom": 6.7, "centre_eV": -2.99, "lower_mark_eV": -4.9, "upper_mark_eV": -1.0}, "Ni 3d": {"electrons_per_atom": 8.8, "centre_eV": -2.45, "lower_mark_eV": -4.2, "upper_mark_eV": -1.1}, "Ga 4s": {"electrons_per_atom": 1.3, "centre_eV": -7.89, "lower_mark_eV": -9.9, "upper_mark_eV": -3.0}, "Ga 4p": {"electrons_per_atom": 2.9, "centre_eV": -4.21, "lower_mark_eV": -6.8, "upper_mark_eV": -1.2}}, "states_at_the_fermi_level_per_eV_per_atom": 0.83, "mean_states_per_eV_per_atom_in_ranges_from_the_fermi_level": {"−1.5 to 0 eV": 0.74, "−0.3 to 0 eV": 0.81, "0 to 0.3 eV": 0.78, "0 to 1.5 eV": 0.62}, "shares_at_the_fermi_level_percent": {"Ni 3d": 47, "Fe 3d": 36, "Ga 4p": 8, "Ga 4s": 1, "the rest": 7}, "states_at_the_fermi_level_per_eV_per_atom_of_its_element": {"Fe 3d": 0.75, "Ni 3d": 0.99, "Ga 4s": 0.048, "Ga 4p": 0.33}}, "ground_state": {"method": "r²SCAN", "program": "our DFT code", "energy_above_hull_meV_per_atom": 50, "magnetic_order": "ferromagnetic"}, "notes_on_the_results": {"notes": ["Within 1.5 eV of the Fermi level the density of states, per eV and atom and averaged over about 0.1 eV, is highest (1.64) at the lower end of that range. Within 1.5 eV of the Fermi level it is lowest (0.40) at +0.65 eV.", "The remaining notes are on the crystal's structure and ground state.", "The crystal's relaxation moved far from the starting structure.", "The crystal's relaxation began in space group C2/m with 5 atoms in the primitive cell, and ended within 0.03 Å of the higher symmetry of space group R-3m."]}, "run_times": {"this_property": ["Our DFT code, r²SCAN single point with density of states (5 atoms, 11×11×11 k-mesh, 20×20×20 k-mesh for the density of states, spin-polarised): 80 s on 16 vCPUs (AMD EPYC)."]}}